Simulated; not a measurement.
{"formula": "NH4CsF2", "space_group": "Pnma", "property": "refractive index and optical absorption", "method": {"name": "r²SCAN by independent particles, moved to HSE06's gap, without excitons, local fields, phonons or spin–orbit coupling", "program": "dft", "known_error": "In our tests on 54 crystals with direct gaps over 1.2 eV, it missed the refractive index measured below the gap by 3% on average, while Abbe numbers were about a quarter too high, and absorption near the edge was often only half the measured."}, "notes": ["The onsets rest on HSE06's gap, which is too narrow in such halides, and leave out excitons, which lower a real edge and so take back part of that error. In our tests on five, that gap lay from 1.5 eV under the measured edge of absorption to 0.3 above it.", "The remaining notes are on the crystal's structure and ground state.", "The gap in r²SCAN is typically 20 to 30% too narrow, by our tests."], "values": {"refractive_index_at_long_wavelengths": 1.46, "electronic_permittivity": 2.13, "refractive_index_at_589_nm": 1.47, "refractive_index_at_589_nm_by_polarisation": {"along a": 1.46, "along b": 1.47, "along c": 1.47}, "birefringence_at_long_wavelengths": 0.013, "birefringence_at_589_nm": 0.014, "abbe_number": 84, "onset_of_direct_absorption_at_1_per_μm_eV": 8.02, "onset_above_band_gap_eV": 0.3, "onset_of_direct_absorption_at_10_per_μm_eV": 8.81, "direct_absorption_at_589_nm_per_μm": 0, "efficiency_of_an_ideal_solar_cell_0.5_μm_thick_by_direct_absorption_percent": 0.0}, "structure": {"cell": {"a": 7.189, "b": 4.139, "c": 13.622}, "sites": [["Cs", "4c", 0.1084, 0.25, 0.1444], ["N", "4c", 0.3574, 0.25, 0.8934], ["H", "4c", 0.2658, 0.25, 0.8331], ["H", "4c", 0.4895, 0.25, 0.8639], ["H", "8d", 0.1698, 0.545, 0.4361], ["F", "4c", 0.1365, 0.25, 0.7398], ["F", "4c", 0.2593, 0.25, 0.4984]], "relaxed_in": "r²SCAN", "starting_structure": "a calculated one from the Materials Project"}, "ground_state": {"method": "r²SCAN", "program": "dft", "energy_above_hull_meV_per_atom": 0, "magnetic_order": "none"}, "notes_on_the_results": {"notes": ["Every transition is moved up by 1.28 eV, which makes the least direct gap 7.86 eV, as in HSE06. The band gap in HSE06 is 7.72 eV, and without phonons nothing is absorbed between the two.", "The transition across r²SCAN's least direct gap, at Γ, is forbidden or nearly so: its Kane energy 2|p|²/m is under 0.01 eV. The first transition at that point whose mean Kane energy is 1 eV or more lies 0.13 eV higher.", "Some polarisation reaches 1 per μm at 7.99 eV, and at 8.11 eV all of them do, a spread of 0.12 eV. By axis, it is first reached at 8.02 eV along a, 8.11 eV along b and 7.99 eV along c.", "Up to 15 eV, the mean ε₂, smoothed, has peaks of 1.6 at 11.3 eV and 3.4 at 14.4 eV."]}, "run_times": {"this_property": ["HSE06 single point with band energies (32 atoms, 18 k-points, bands at 7 k-points): 50 s on 16 vCPUs (Intel Xeon).", "r²SCAN single point with independent-particle optics, 2 runs (32 atoms, 48 k-points): 23 s (1 k-point for the optics, 68 empty bands) and 11 min (102 empty bands) on 4 vCPUs (AMD EPYC).", "Together these used 60 vCPU-minutes."]}}